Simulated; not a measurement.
{"formula": "Li6AsS5At", "space_group": "P1", "property": "effective masses", "method": {"name": "r²SCAN without spin–orbit coupling or phonons, as the bare bands' conductivity masses, averaged over each edge's carriers at 300 K", "program": "The DFT code and BoltzTraP2 26.3.1", "known_error": "Without spin–orbit coupling, masses in compounds of Tl, Pb, Bi, Po or At can be far off, and in our tests on two lead chalcogenides were about four times the measured ones or more."}, "notes": ["A carrier's mass is the harmonic mean over directions.", "The distance to the next band is the least at one k-point, among the states within 0.1 eV of the edge.", "Spin–orbit coupling on its heavy atoms can change the masses markedly.", "The remaining notes are on the crystal's structure and ground state.", "Nearly all the compounds of At from which the hull is built are copies of like elements' compounds, so a missing competing phase is likelier than usual.", "Spin–orbit coupling, left out unless a result names it, is strong in At. In our r²SCAN tests it raised four astatides' formation energies by 0.2 eV per At atom, lowered KAtF₄'s by as much, and narrowed the astatides' gaps by up to 0.9 eV.", "The gap in r²SCAN is typically 20 to 30% too narrow, by our tests.", "With spin–orbit coupling a gap in r²SCAN is usually too narrow, so it needn't be nearer the real one than the gap without."], "values": {"electron_mass_mₑ": 0.36, "electron_masses_by_direction_mₑ": {"at 22° from the normal to the bc plane": 0.35, "across that direction": 0.37}, "electron_density_of_states_mass_mₑ": 0.35, "effective_density_of_conduction_states_at_300_K_per_cm3": 5.2e+18, "conduction_bottom_at": "Γ", "distance_to_the_next_conduction_band_eV": 2.57, "hole_mass_mₑ": 2.1, "hole_masses_by_direction_mₑ": {"along [111]": 1.6, "at 2° from [1−10]": 2.2, "at 21° from the normal to the ab plane": 2.8}, "hole_density_of_states_mass_mₑ": 2.8, "effective_density_of_valence_states_at_300_K_per_cm3": 1.2e+20, "valence_top_at": "Γ", "distance_to_the_next_valence_band_eV": 0.0}, "structure": {"cell": {"a": 7.22, "b": 7.283, "c": 7.275, "alpha": 60.8, "beta": 60.71, "gamma": 60.24}, "sites": [["Li", "1a", 0, 0, 0], ["Li", "1a", 0.0046, 0.5397, 0.6105], ["Li", "1a", 0.4836, 0.5571, 0.6197], ["Li", "1a", 0.4902, 0.1467, 0.0083], ["Li", "1a", 0.6214, 0.5331, 0.0196], ["Li", "1a", 0.9863, 0.179, 0.4768], ["As", "1a", 0.5263, 0.0639, 0.5312], ["S", "1a", 0.3937, 0.9521, 0.4078], ["S", "1a", 0.408, 0.4273, 0.4147], ["S", "1a", 0.4062, 0.9387, 0.8929], ["S", "1a", 0.7721, 0.3179, 0.7842], ["S", "1a", 0.8921, 0.9425, 0.4037], ["At", "1a", 0.0354, 0.5556, 0.0194]], "relaxed_in": "r²SCAN", "starting_structure": "a guess, made by putting other elements into another crystal's structure, with its cell estimated from like compounds, by learned potentials and a fit to DFT's volumes"}, "ground_state": {"method": "r²SCAN", "program": "dft", "energy_above_hull_meV_per_atom": 0, "magnetic_order": "none"}, "run_times": {"this_property": ["r²SCAN single point with band energies, 5 runs (13 atoms, 48 k-points): from 16 s (bands at 112 k-points) to 48 s (bands at 320 k-points) on 16 vCPUs (Intel Xeon), summing to 2.8 min.", "BoltzTraP2, band interpolation and Boltzmann transport (13 atoms, 5 bands, 641 irreducible k-points): 9 s on 4 vCPUs (AMD EPYC).", "Together these used 45 vCPU-minutes."]}}